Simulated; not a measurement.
{"formula": "HfSb", "space_group": "P2_13", "property": "shifts of the vibrations at Γ with pressure", "method": {"name": "harmonic modes at Γ, from force constants by perturbation theory in r²SCAN, in cells with 2% less and more volume, with the shape and atoms relaxed", "program": "The DFT code, with our own scripts for the modes and their slopes", "known_error": "In our only test on a metal, Sb, the slope was nearly twice the measured one, while in 14 insulators without moments, half of 62 measured slopes, all under 10 cm⁻¹ per GPa, were met within 0.4."}, "notes": ["A Grüneisen parameter is −d ln ν/d ln V, and a slope is that times the frequency over the bulk modulus, both at zero pressure and 0 K.", "In our tests, two codes' Grüneisen parameters differed by up to 0.15 for lines above 170 cm⁻¹, and mostly by up to 0.4 for those from 90 to 150, and none under 90 was compared. For a line near 90 cm⁻¹ that pressure softens fast, they were −5.9 and −4.4.", "In our tests on 20 non-magnetic metals in r²SCAN, 1.5 times the k-points along each axis changed the highest line's Grüneisen parameter by 3% or less in 18, and by 10 and 14% in the other two.", "The k-points can move a metal's low modes far: in our tests a denser mesh raised one by half in one metal, and made a large imaginary one real in another.", "The values leave out spin–orbit coupling.", "The remaining notes are on the crystal's structure and ground state.", "A real form can lie above another if it is made at high pressure or temperature. DFT can also misrank two forms, as r²SCAN puts rutile above anatase, and hcp Co above bcc."], "caution": "Some of these results are doubtful; see the notes after them.", "structure": {"cell": {"a": 5.611}, "sites": [["Hf", "4a", 0.1061, 0.1061, 0.1061], ["Sb", "4a", 0.4068, 0.4068, 0.4068]], "relaxed_in": "r²SCAN", "starting_structure": "a calculated one from the Materials Project"}, "values": {"highest_mode_slope_cm-1_per_GPa": 3.1, "highest_mode_gruneisen_parameter": 1.86, "least_gruneisen_parameter_of_modes_from_50_cm-1": 1.0, "modes": [{"frequency_cm-1": 91, "symmetry": "E", "allowed_in": "Raman", "gruneisen_parameter": 1.0, "slope_cm-1_per_GPa": 0.8, "kinetic_energy_and_motion": "Hf 52%, Sb 48%"}, {"frequency_cm-1": 95, "symmetry": "T", "allowed_in": "Raman and infrared", "gruneisen_parameter": 1.6, "slope_cm-1_per_GPa": 1.3, "kinetic_energy_and_motion": "Hf 71%, Sb 29%"}, {"frequency_cm-1": 106, "symmetry": "T", "allowed_in": "Raman and infrared", "gruneisen_parameter": 1.5, "slope_cm-1_per_GPa": 1.4, "kinetic_energy_and_motion": "Hf 73%, Sb 27%"}, {"frequency_cm-1": 121, "symmetry": "A", "allowed_in": "Raman", "gruneisen_parameter": 2.1, "slope_cm-1_per_GPa": 2.2, "kinetic_energy_and_motion": "Hf 91%"}, {"frequency_cm-1": 148, "symmetry": "T", "allowed_in": "Raman and infrared", "gruneisen_parameter": 1.8, "slope_cm-1_per_GPa": 2.3, "kinetic_energy_and_motion": "Sb 59%, Hf 41%; stretches Hf–Sb"}, {"frequency_cm-1": 149, "symmetry": "E", "allowed_in": "Raman", "gruneisen_parameter": 1.9, "slope_cm-1_per_GPa": 2.4, "kinetic_energy_and_motion": "Sb 52%, Hf 48%; stretches Hf–Sb"}, {"frequency_cm-1": 154, "symmetry": "A", "allowed_in": "Raman", "gruneisen_parameter": 1.9, "slope_cm-1_per_GPa": 2.5, "kinetic_energy_and_motion": "Sb 91%; stretches Hf–Sb"}, {"frequency_cm-1": 163, "symmetry": "T", "allowed_in": "Raman and infrared", "gruneisen_parameter": 1.8, "slope_cm-1_per_GPa": 2.5, "kinetic_energy_and_motion": "Sb 71%, Hf 29%; stretches Hf–Sb"}, {"frequency_cm-1": 194, "symmetry": "T", "allowed_in": "Raman and infrared", "gruneisen_parameter": 1.86, "slope_cm-1_per_GPa": 3.1, "kinetic_energy_and_motion": "Sb 74%, Hf 26%; stretches Hf–Sb"}], "bulk_modulus_GPa": 117}, "ground_state": {"method": "r²SCAN", "program": "dft", "energy_above_hull_meV_per_atom": 12, "magnetic_order": "none"}, "notes_on_the_results": {"notes": ["If it's really a metal, free electrons largely hide the infrared lines.", "A separate calculation of its harmonic spectrum, by frozen waves, found no imaginary mode at its own wavevectors.", "The remaining notes are on the crystal's structure and ground state.", "The crystal lies 12 meV per atom above another structure of this formula, one from the Materials Project in space group Cmcm."]}, "run_times": {"this_property": ["r²SCAN relaxation in a fixed cell, 3 runs (8 atoms, 500 k-points): from 11 s (2 steps) to 14 s (3 steps) on 16 vCPUs (AMD EPYC), summing to 38 s.", "r²SCAN DFPT Γ-point phonons with their ground state, 3 runs (8 atoms, 500 k-points): 8.9 to 12 min each on 16 vCPUs (AMD EPYC), summing to 31 min.", "Together these used 8.4 vCPU-hours."]}}